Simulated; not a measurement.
{"formula": "ScAu", "space_group": "Pm-3m", "property": "relaxed structure and ground state", "method": {"name": "PBE", "program": "dft", "in_general": "The crystal is relaxed with density functional theory in a plane-wave PAW code, using PBE, a GGA functional, with spin. DFT starts from a learned potential's guess (PET-MAD or PET-OMat) where that lies near the starting structure, and from the starting structure too where the guess goes far. A few collinear magnetic orders are tried wherever a moment survives, and the relaxation keeps the starting symmetry unless such an order lowers it. All this is at 0 K, for perfectly ordered crystals, without zero-point energy, spin–orbit coupling, a Hubbard U or long-range dispersion forces."}, "structure": {"cell": {"a": 3.405}, "sites": [["Sc", "1a", 0, 0, 0], ["Au", "1b", 0.5, 0.5, 0.5]], "relaxed_in": "PBE", "starting_structure": "a measured one from the Crystallography Open Database", "before_relaxation": {"space_group": "Pm-3m", "cell": {"a": 3.37}, "sites": [["Sc", "1a", 0, 0, 0], ["Au", "1b", 0.5, 0.5, 0.5]]}}, "values": {"volume_Å3_per_atom": 19.75, "density_g_per_cm3": 10.17, "formation_energy_eV_per_atom": -0.816, "band_gap_eV": 0.0, "magnetic_order": "none"}, "measured": ["Measured at an unlisted temperature: a = 3.370 Å (Transactions of the Metallurgical Society of AIME 224, 1082, 1962; COD 1510291). The relaxed volume is 3.1% larger."], "notes_on_the_results": {"notes": ["Relaxed ScAu: space group Pm-3m, 2 atoms in the primitive cell, 19.75 Å³ per atom, 10.17 g/cm³", "Neighbours: Sc has 8 Au at 2.95 Å and 6 Sc at 3.41 Å. Au has 8 Sc at 2.95 Å and 6 Au at 3.41 Å.", "Formation energy: −0.816 eV per atom, from hcp Sc (space group P6_3/mmc) and fcc Au (space group Fm-3m).", "Magnetism: no moments. No lower state came from starting with parallel or opposed spins.", "Band gap (PBE): none, so it is a metal. The density of states at the Fermi level, averaged over about 0.1 eV, is 0.74 per eV per atom."]}, "run_times": {"this_calculation": ["PBE single point, 13 runs: from 1 s (2 atoms, 256 k-points, spin-polarised) to 4 s (4 atoms, 686 k-points, spin-polarised, light settings) on 4 vCPUs (AMD EPYC), summing to 29 s.", "PBE relaxation, 2 runs (2 atoms, 4 steps): 3 s (2,916 k-points) and 5 s (5,324 k-points) on 4 vCPUs (AMD EPYC).", "PBE single point with band energies (2 atoms, 1,024 k-points, bands at 190 k-points): 1 s on 4 vCPUs (AMD EPYC).", "Together these used 2.5 vCPU-minutes."]}}